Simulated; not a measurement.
{"formula": "ScAlSi2", "space_group": "I-4m2", "property": "Bader charges", "method": {"name": "r²SCAN, with Bader's analysis of the density", "program": "our DFT code", "known_error": "In our tests on over 100 crystals, our DFT code's and VASP's mean charges of an element differed by 0.01 e in the median, and by about 0.3 e at most, in perchlorates, where our DFT code's match a calculation with all the electrons."}, "notes": ["Sites are numbered by element in the order of the structure's list, and are given only where an element's atoms differ by 0.05 e or more.", "A Bader charge is not an oxidation state: in a salt it's usually smaller, and in an alloy it also counts how the atoms share the space.", "Our own script averages the atoms' charges, and gives any maximum of the density on a bond between two like atoms of a non-metal or metalloid to those atoms.", "Electrons between the atoms, as in an electride, count as an atom's unless the density has a maximum there."], "values": {"mean_charges_e": {"Sc": 1.36, "Al": 1.22, "Si": -1.29}, "charges_of_unlike_sites_e": {"Si1": -1.02, "Si2": -1.55}, "mean_basin_volumes_Å3": {"Sc": 10.4, "Al": 9.9, "Si": 21.3}}, "structure": {"cell": {"a": 3.787, "c": 8.77}, "sites": [["Sc", "2a", 0, 0, 0], ["Al", "2c", 0, 0.5, 0.25], ["Si", "2b", 0, 0, 0.5], ["Si", "2d", 0, 0.5, 0.75]], "relaxed_in": "r²SCAN", "starting_structure": "a calculated one from the Alexandria database"}, "ground_state": {"method": "r²SCAN", "program": "our DFT code", "energy_above_hull_meV_per_atom": 148, "magnetic_order": "none"}, "run_times": {"this_property": ["Our DFT code, r²SCAN single point with Bader charges (4 atoms, 3,888 k-points): 21 s on 4 vCPUs (Intel Xeon)."]}}